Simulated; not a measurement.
{"formula": "SrVO3", "space_group": "P2_1/m", "property": "magnetic ground state among collinear orders", "method": {"name": "r²SCAN+U (U = 1 eV on V)", "program": "dft", "known_error": "On oxides and halides with a U in our tests, it told rightly whether a magnet has a net moment or is an antiferromagnet in 158 of 184, missed measured ordered moments by 0.3 μB on average, and gave an order to 10 of 11 that really have none. Its competing phases and elements may have used one too. Put on one zero, their energies agreed within 0.13 meV per atom in nine of ten, but about one magnetic run in fifty ended in another state."}, "notes": ["The moments are spins alone, and a site's is that within a sphere whose radius is about 0.4 of its atom's shortest bond.", "A label such as O1 counts that element's sites, in the structure's order.", "A U can give moments to a compound with one d electron that really has none, as it does the metal SrVO₃, and VO₂, whose ions really pair."], "caution": "Some of these results are doubtful; see the notes after them.", "values": {"magnetic_order": "ferromagnetic", "kind_of_order_is_decided_in_this_method": false, "net_moment_μB_per_formula_unit": 1.0, "magnetisation_T": 0.15, "site_moments_μB": {"V": 0.75, "O1": -0.03, "O3": -0.03}, "list_of_orders": [{"order": "parallel spins", "energy_meV_per_magnetic_atom": 0}, {"order": "spins opposed in none of the V–V pairs at 2.98 Å, none at 4.01 Å, all at 5.10 Å, none at 5.84 Å and all at 6.91 Å", "energy_meV_per_magnetic_atom": 0.1}, {"order": "spins opposed in none of the V–V pairs at 2.98 Å, none at 4.01 Å, all at 5.10 Å, all at 5.84 Å and all at 6.91 Å", "energy_meV_per_magnetic_atom": 0.2}, {"order": "spins opposed in none of the V–V pairs at 2.98 Å, none at 4.01 Å, none at 5.10 Å, all at 5.84 Å and none at 6.91 Å", "energy_meV_per_magnetic_atom": 0.3}, {"order": "spins opposed in half of the V–V pairs at 2.98 Å, all at 4.01 Å, half at 5.10 Å, all at 5.84 Å and none at 6.91 Å", "energy_meV_per_magnetic_atom": 13.7}]}, "structure": {"cell": {"a": 5.842, "b": 4.006, "c": 6.907, "beta": 110.38}, "sites": [["Sr", "2e", 0.0145, 0.25, 0.2623], ["V", "2e", 0.4976, 0.25, 0.8392], ["O", "2e", 0.2082, 0.25, 0.6437], ["O", "2e", 0.5169, 0.25, 0.1178], ["O", "2e", 0.7943, 0.25, 0.8355]], "relaxed_in": "r²SCAN+U (U = 1 eV on V)", "starting_structure": "a calculated one from the Open Quantum Materials Database"}, "ground_state": {"method": "r²SCAN+U", "program": "dft", "energy_above_hull_meV_per_atom": 24}, "notes_on_the_results": {"notes": ["By their coarse meshes of k-points, the list's energies can be several meV off.", "The crystal lies 24 meV per atom above another structure of this formula, one built by analogy with a form of CaVO₃, in space group Cmmm.", "Another structure of this formula, a measured one (COD 1512117) in space group Pm-3m, lies 12 meV per atom below the crystal.", "The magnetic order is undecided, since the lowest states are too close to rank with confidence. One of them has opposed spins and no net moment, and the values are for another. The pairs that O bridges at over 140° are V–O–V at 4.01 Å (161°).", "This is the lowest state found from 14 collinear starts. The list's distances and energies, per V, are from rougher runs with fewer k-points, on the structure relaxed from parallel spins. With the full k-points, and relaxed only where that promised a gain, the best other state lies 0.1 meV per V higher. The gap depends on the order: in r²SCAN+U and on the same k-points, another state, with opposed spins and no net moment, has a gap that is 0.08 eV wider. In the rougher runs, an opposed order at +0.3 meV per V has a gap in r²SCAN+U that is 0.14 eV wider than parallel spins'. The list leaves out further states, from +5.9 up.", "The electrons with a U may settle in several states, and this is the lowest that a search found in this cell."]}}